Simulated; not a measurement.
{"formula": "CuAu2", "space_group": "I4/mmm", "property": "Mössbauer parameters", "of": {"nucleus": "197Au"}, "method": {"name": "r²SCAN", "program": "dft", "known_error": "Those of linear gold(I) were 11 to 38% too small, and those of square-planar gold(III) up to 1.9 mm/s off, most of all where the measured one is near zero."}, "notes": ["Spin–orbit coupling is left out, which can move the gradients at and beside Au. In our tests it moved some heavy elements' by next to nothing, and Bi's in Bi₂Se₃ by over half."], "values": {"sites": {"Au": {"isomer_shift_mm_per_s": null, "quadrupole_splitting_mm_per_s": 0.45, "Vzz_1e21_V_per_m2": 4.22, "asymmetry": 0, "Vzz_axis": "along c"}}}, "structure": {"cell": {"a": 2.853, "c": 11.478}, "sites": [["Cu", "2a", 0, 0, 0], ["Au", "4e", 0, 0, 0.3457]], "relaxed_in": "r²SCAN", "starting_structure": "a calculated one from the Alexandria database"}, "ground_state": {"method": "r²SCAN", "program": "dft", "energy_above_hull_meV_per_atom": 0, "magnetic_order": "none"}, "notes_on_the_results": {"notes": ["The parameters are for atoms at rest. Velocities are for the γ ray of 77.3 keV. The splitting has the sign of eQVzz, for the ground level's tabulated quadrupole moment Q of +547 mb (Stone, IAEA, INDC(NDS)-0833, 2021).", "At Au the isomer shift comes out as +0.57 mm/s.", "By Löwdin's projections in the DFT code, Au's d orbitals hold 9.77 electrons, and dxy + dx²−y² − (dxz + dyz)/2 − dz² is −0.01, with z along the axis of Vzz. These counts move charge from anions to cations, so they compare only between sites with like neighbours, and to about 0.03 electron. A positive imbalance makes Vzz more positive, but uneven p orbitals, which aren't counted, often outweigh it.", "The isomer shift is against a source in Pt, from the density at the nucleus by a straight line that is fitted to the measured shifts of 12 sites. It misses those by nearly a fifth of their range, so the shift isn't given as a value.", "The remaining notes are on the crystal's structure and ground state.", "The crystal's relaxation began in space group C2/m with 6 atoms in the primitive cell, and ended within 0.03 Å of the higher symmetry of space group I4/mmm."]}, "run_times": {"this_property": ["r²SCAN single point with electric field gradients (3 atoms, 21,952 k-points): 31 s on 4 vCPUs (AMD EPYC).", "r²SCAN single point with electric field gradients on a coarser k-mesh as a check (3 atoms, 8,000 k-points): 26 s on 4 vCPUs (Intel Xeon).", "r²SCAN single point (3 atoms, 4,608 k-points): 19 s on 4 vCPUs (AMD EPYC).", "Together these used 5.1 vCPU-minutes."]}}